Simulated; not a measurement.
{"formula": "C4H12N2S2Zn", "space_group": "C2/c", "property": "relaxed structure and formation energy", "method": {"name": "r²SCAN+rVV10", "program": "dft", "known_error": "On molecular and organic crystals with hydrogen in our tests, none with a Hubbard U, it put 14 formation energies 0.1 eV per atom below their measured enthalpies, and made volumes 5% too small, on average. Its competing phases and elements may have used any of our builds. Put on one zero, their energies agreed within 0.13 meV per atom in nine of ten, but about one magnetic run in fifty ended in another state."}, "notes": ["The hull is built from a list of measured and predicted phases of these elements, in the same method. Most of those were relaxed by a learned potential and then loosely by DFT, which in a few left the potential's cell as it was.", "The formation energy leaves out zero-point energy, which matters with so much hydrogen, and in our tests those of compounds rich in N–H bonds lay 0.06 to 0.19 eV per atom below their measured enthalpies.", "The cohesive energy is relative to free atoms, and not to free molecules.", "An organic compound can lie far above the hull and still keep, since its bonds change only over high barriers.", "The groups are judged by their atoms' distances, and leave out bonds to metals.", "A label such as H1 counts that element's sites, in the structure's order.", "Our list of phases has no other structure of this formula, so none was compared.", "In a crystal of molecules, the gap in r²SCAN+rVV10 was typically 35 to 45% narrower than by G₀W₀ in our tests."], "values": {"formation_energy_eV_per_atom": -0.244, "energy_above_hull_meV_per_atom": 107, "cohesive_energy_eV_per_atom": 3.88, "band_gap_eV": 4.29, "gap_is_direct": false, "least_direct_gap_eV": 4.38, "density_g_per_cm3": 1.77, "volume_Å3_per_atom": 9.72, "magnetic_order": "none", "covalent_groups_of_non_metals_per_formula_unit": {"C2H6NS": 2}, "dimensions_of_bonding": 0, "is_polar": false, "nearest_neighbours_Å": {"N–H": 1.02, "H–C": 1.09, "C–S": 1.84, "N–Zn": 2.05}, "neighbours": {"N": "2 H at 1.02 and 1.03 Å (105° apart), 1 C at 1.47 Å and 1 Zn at 2.05 Å (C–N–Zn 108°)", "H1 and H2": "1 N at 1.02 to 1.03 Å, facing 1 S at 2.36 to 2.46 Å (N–H···S 151 to 168°)", "H3, H4, H5 and H6": "1 C at 1.09 to 1.10 Å", "Zn": "2 N at 2.05 Å (107° apart) and 2 S at 2.28 Å [ZnN₂S₂, with angles of 92, 107, 120 and 127°]", "C1": "2 H at 1.09 and 1.10 Å (109° apart), 1 N at 1.47 Å and 1 C at 1.52 Å (N–C–C 110°)", "C2": "2 H at 1.09 Å (108° apart), 1 C at 1.52 Å and 1 S at 1.84 Å (C–C–S 113°)", "S": "1 C at 1.84 Å and 1 Zn at 2.28 Å (C–S–Zn 93°)"}, "lowest_mixture_of_other_formulas": [{"formula": "(NH4)2S", "space_group": "Fm-3m", "share_of_atoms": 0.524, "formation_energy_eV_per_atom": -0.377, "structure_is_from": "OQMD"}, {"formula": "CH4", "space_group": "I-43m", "share_of_atoms": 0.238, "formation_energy_eV_per_atom": -0.258, "structure_is_from": "the Materials Project"}, {"formula": "C", "share_of_atoms": 0.143}, {"formula": "ZnS", "space_group": "F-43m", "share_of_atoms": 0.095, "formation_energy_eV_per_atom": -0.973, "structure_is_from": "the Materials Project"}], "energy_above_that_mixture_meV_per_atom": 107}, "measured": ["Measured at 295 K: a = 18.217 Å, b = 4.924 Å, c = 10.051 Å and β = 105.65° (Fleischer et al., Inorganic Chemistry, 2005; COD 4309856). The relaxed volume is 5.9% smaller. In the measured cell, the relaxed fractional coordinates put every atom but H within 0.12 Å of its measured place, and every H within 0.29 Å. A measured place of H is often rough, above all where it was found with X-rays, which hardly see H and put it too near the atom that it is bonded to.", "Measured: volume 10.34 Å³/atom (295 K, diffraction)."], "structure": {"cell": {"a": 17.914, "b": 4.822, "c": 9.911, "beta": 107.48}, "sites": [["N", "8f", 0.0829, 0.034, 0.3799], ["H", "8f", 0.0744, 0.0935, 0.4733], ["H", "8f", 0.0833, 0.2159, 0.3257], ["H", "8f", 0.163, 0.2757, 0.9751], ["H", "8f", 0.1688, 0.0116, 0.6984], ["H", "8f", 0.2073, 0.0464, 0.4554], ["H", "8f", 0.226, 0.2969, 0.7828], ["Zn", "4e", 0, 0.7797, 0.25], ["C", "8f", 0.1599, 0.099, 0.9044], ["C", "8f", 0.1696, 0.1938, 0.7645], ["S", "8f", 0.0917, 0.4306, 0.6668]], "relaxed_in": "r²SCAN+rVV10", "before_relaxation": {"source": "a measured one from the Crystallography Open Database", "space_group": "C2/c", "cell": {"a": 18.217, "b": 4.924, "c": 10.051, "beta": 105.65}, "sites": [["N", "8f", 0.0812, 0.028, 0.3743], ["H", "8f", 0.0768, 0.0753, 0.4548], ["H", "8f", 0.0882, 0.2057, 0.3144], ["H", "8f", 0.1615, 0.2463, 0.9593], ["H", "8f", 0.17, 0.0047, 0.6975], ["H", "8f", 0.1955, 0.0336, 0.4309], ["H", "8f", 0.2156, 0.3049, 0.7765], ["Zn", "4e", 0, 0.7823, 0.25], ["C", "8f", 0.1561, 0.0991, 0.8932], ["C", "8f", 0.1667, 0.2072, 0.7616], ["S", "8f", 0.0899, 0.4249, 0.6639]]}}, "notes_on_the_results": {"notes": ["DFT reaches this structure both by itself and after a learned potential has taken the relaxation's first steps. No distortion of lower symmetry was looked for, except any that an order of spins or orbitals brings, so the crystal may be unstable against one.", "Its volume ends 6% smaller than in the measured structure from which it began. The calculation leaves out thermal and zero-point expansion.", "The strongest bonds, judged by their lengths, form separate ZnC₄N₂H₁₂S₂ groups, and the shortest contact between those is H–H at 2.11 Å. Between atoms other than H it is N–S at 3.37 Å.", "The formation energy is relative to N₂ molecules, H₂ molecules, hcp Zn, graphite and orthorhombic S₈.", "The relaxed crystal is itself among the listed phases, and the Materials Project or the COD lists a sample in its space group.", "No moments survive from a start with parallel spins.", "The band gap is indirect, from a point near k = (0.21, 0.48, −0.11) to a point near k = (0.5, 0, 0). The least direct gap lies at Γ. Here k is in the reciprocal axes of the conventional cell."]}, "run_times": {"relaxation_and_ground_state": ["The learned potential PET-MAD, first guess at the structure, which DFT may not use (42 atoms): 2.4 min on 4 vCPUs (AMD EPYC).", "r²SCAN+rVV10 single point, 2 runs (42 atoms, spin-polarised): 11 s (24 k-points) and 13 s (25 k-points) on 16 vCPUs (AMD EPYC).", "r²SCAN+rVV10 relaxation, 4 runs (42 atoms): from 10 s (16 k-points, 7 steps) to 19 s (16 k-points, 8 steps) on 16 vCPUs (AMD EPYC), summing to 58 s.", "r²SCAN+rVV10 single point with band energies, 3 runs (42 atoms, 24 k-points): from 5 s (bands at 15 k-points) to 11 s (bands at 67 k-points) on 16 vCPUs (AMD EPYC), summing to 25 s.", "Together these used 38 vCPU-minutes."]}}